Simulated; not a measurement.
{"formula": "Al2GeO4", "space_group": "Ama2", "property": "second-order optical susceptibility", "method": {"name": "r²SCAN perturbation theory to third order, for the electrons at low frequency with the ions held", "program": "The DFT code, with our own scripts for the figures over directions", "known_error": "In our tests on 17 crystals with gaps over 1.5 eV in r²SCAN, a main entry was typically 15% from the one measured with infrared light and at worst 3 times it, in NaNO₂, and small entries were far rougher."}, "notes": ["The response has local fields but no excitons, and keeps r²SCAN's own gap, which is about 4.6 eV on its k-mesh, though a mesh can miss the band edges.", "d is half of χ⁽²⁾, in Voigt's notation with x, y and z along a, b and c. Symmetry, and Kleinman's at low frequency, gives the entries that aren't listed, and all change sign in the inverted crystal.", "A powder's d is Kurtz and Perry's root mean square over orientations, which ignores phase matching. The largest d is a size, without its sign.", "The remaining notes are on the crystal's structure and ground state.", "The gap in r²SCAN is typically 20 to 30% too narrow, by our tests."], "structure": {"cell": {"a": 8.102, "b": 9.571, "c": 4.963}, "sites": [["Al", "8c", 0.0522, 0.1677, 0], ["Ge", "4b", 0.25, 0.0825, 0.4914], ["O", "4a", 0, 0, 0.0708], ["O", "4b", 0.25, 0.1882, 0.1622], ["O", "8c", 0.0763, 0.2042, 0.6511]], "relaxed_in": "r²SCAN", "starting_structure": "a guess, made by putting other elements into another crystal's structure, and relaxing or resizing it with learned potentials"}, "values": {"powder_d_pm_per_V": 1.35, "largest_d_with_pump_and_harmonic_polarised_alike_pm_per_V": 2.55, "light_polarised_for_that_d": "along c", "d_pm_per_V": {"d33": -2.55, "d31": -0.58, "d32": -0.51}, "refractive_indices_for_light_polarised": {"along a": 1.773, "along b": 1.703, "along c": 1.816}, "miller_ratio_pm_per_V": 0.143}, "ground_state": {"method": "r²SCAN", "program": "dft", "energy_above_hull_meV_per_atom": 139, "magnetic_order": "none"}, "notes_on_the_results": {"notes": ["Miller's ratio is the powder's d over the cube of the mean linear susceptibility. The run bounds its own numerical error at 0.01 pm/V in an entry of d."]}, "run_times": {"this_property": ["r²SCAN DFPT Raman tensors and χ⁽²⁾ with their ground state (14 atoms, 32 k-points, 75-point k-mesh for the density and further k-points of its own for the field's response): 35 s on 16 vCPUs (AMD EPYC)."]}}